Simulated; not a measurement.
{"formula": "BaZnVF7", "space_group": "P2_1/c", "property": "band gap and magnetic moments under pressure", "method": {"name": "r²SCAN+U (U = 1 eV on V), from cells of slightly less and more volume with the shape and atoms relaxed, at 0 K", "program": "dft", "known_error": "In our tests of r²SCAN on nine mostly stiff crystals without moments, the gap's dE/d ln V was on average 1.0 eV from the measured one and its dE/dP 7 meV per GPa, though a soft crystal's error per GPa can be many times that, and those tests say nothing of a magnet's slopes."}, "notes": ["The remaining notes are on the crystal's structure and ground state.", "In our tests on five chlorides and bromides, the gap in r²SCAN with a U was up to 1.5 eV too narrow. We have tested no fluoride, whose gap may be several eV too narrow.", "r²SCAN+U can choose the wrong magnetic order, or give one to a crystal that really has none."], "caution": "Some of these results are doubtful; see the notes after them.", "values": {"gap_slope_with_pressure_meV_per_GPa": -2.7, "gap_slope_with_log_volume_eV": 0.18, "least_direct_gap_slope_with_log_volume_eV": 0.16, "log_moment_slope_with_log_volume": 0.01, "hydrostatic_bulk_modulus_GPa": 65.9}, "structure": {"cell": {"a": 5.583, "b": 9.914, "c": 9.544, "beta": 92.86}, "sites": [["Ba", "4e", 0.2398, 0.183, 0.0014], ["Zn", "4e", 0.1965, 0.6009, 0.8117], ["V", "4e", 0.3035, 0.6118, 0.1893], ["F", "4e", 0.0201, 0.7053, 0.2448], ["F", "4e", 0.1134, 0.5422, 0.6245], ["F", "4e", 0.1324, 0.0553, 0.6272], ["F", "4e", 0.2442, 0.692, 0.0026], ["F", "4e", 0.3923, 0.0566, 0.3786], ["F", "4e", 0.3876, 0.5411, 0.3667], ["F", "4e", 0.4765, 0.7194, 0.7518]], "relaxed_in": "r²SCAN+U (U = 1 eV on V)", "starting_structure": "a calculated one from the Materials Project"}, "ground_state": {"method": "r²SCAN+U", "program": "dft", "energy_above_hull_meV_per_atom": 0, "band_gap_eV": 1.81, "magnetic_order": "ferromagnetic", "kind_of_order_is_decided_in_this_method": false}, "notes_on_the_results": {"notes": ["With 2% less and more volume (steps of 0.02 in ln V), and the shape and atoms relaxed, in the same magnetic order, the pressure changes by +1.40 and −1.24 GPa, which is a bulk modulus of 65.9 GPa. Each 1% of volume changes a by 0.43%, b by 0.28% and c by 0.30%, and the angles too.", "The r²SCAN+U gap changes by −4 meV when squeezed and by +3 meV when stretched, so dE/d ln V is 0.18 eV and dE/dP is −2.7 meV per GPa.", "The least direct gap changes by −4 meV when squeezed and by +3 meV when stretched, so its dE/d ln V is 0.16 eV and its dE/dP is −2.4 meV per GPa.", "The integral of the spin density's size, which is 0.21 μB per atom, changes by −0.03% when squeezed and by +0.03% when stretched, so d ln m/d ln V is 0.01. The net moment doesn't change.", "A slope of under 1 eV in the volume is within the method's error, so even its sign is unsure.", "The remaining notes are on the crystal's structure and ground state.", "The magnetic order is undecided, since the lowest states are too close to rank with confidence.", "The gap depends on the order: in r²SCAN+U and on the same k-points, another state, with opposed spins and no net moment, has a gap that is 0.05 eV wider."]}, "run_times": {"this_property": ["r²SCAN+U relaxation in a fixed cell, 7 runs (40 atoms, 84 k-points, spin-polarised): from 1.8 min (2 steps) to 4.5 min (5 steps) on 16 vCPUs, summing to 22 min.", "r²SCAN+U single point with band energies, 3 runs (40 atoms, 84 k-points, bands at 73 k-points, spin-polarised): 87 s to 2.0 min each on 16 vCPUs (AMD EPYC), summing to 5.2 min.", "Together these used 7.1 vCPU-hours."]}}